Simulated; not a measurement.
{"property": "XPS core-level shifts at a defect", "host": "wurtzite AlN", "formula": "AlN", "space_group": "P6_3mc", "defect": "Ga on a site of Al next to O on a site of N", "symbol": "Ga_Al–O_N(+1)", "charge": 1, "series": ["Core-level shifts of O in wurtzite AlN", "Core-level shifts of Ga in wurtzite AlN", "Core-level shifts of the host's atoms around a guest on a site of Al next to O on a site of N in wurtzite AlN"], "method": "Every value is calculated by DFT, and not measured, in the plane-wave PAW program VASP 6.6.1. The cell has 160 sites, on a lattice from r²SCAN in our DFT code, with one mean-value k-point, a cutoff of 410 eV, a finer grid for the density than usual and the PAW files Al_GW, Ga_d_GW, N and O. The start is the lowest state of this charge in an earlier search of many sites, shapes and spins, in r²SCAN and HSE06. Its relaxation is in the meta-GGA r²SCAN, as a closed shell. That state's bonds, charges and core levels are used to choose at most three atoms, within 5.5 Å of the defect. On that structure, r²SCAN, the screened hybrid HSE06 and the GGA PBEsol give each one's binding energy as the difference of two total energies (ΔSCF), without and with a whole core hole. Its electron leaves the cell, the valence electrons relax, and the atoms and the other core electrons are held. The hole has no spin, and there is no spin–orbit coupling. Such an energy holds a constant of the PAW file, so only its shift is given, from a reference in the same supercell. Our own code aligns each cell with the perfect one by its far atoms' core levels, and takes out the potential of a charged defect's images, as Kumagai and Oba's point charges (Phys. Rev. B 89, 195205) in the crystal's calculated static permittivity. Bader charges are from critic2, with the smooth valence density summed in the whole density's basins, so they can differ from all-electron ones. The warm-ups start from neutral atoms' density, which in a charged cell draws a harmless warning from VASP's mixer (BRMIX).", "definitions": "A positive shift is to a higher binding energy. It's that between two peaks of one sample, with one Fermi level, in the limit of few defects. A defect that moves the Fermi level also moves all the peaks together, which isn't counted. A charged defect's own potential is counted, with no screening by free carriers or by a nearby defect of the other sign. The initial-state part is from the Kohn–Sham core level in the ground state, and the screening part is the rest, which is negative where the electrons screen the hole better than at the reference. The final state is the one that an SCF with a closed shell reached, and there are no satellites, widths or intensities. Few atoms lie beside a dilute defect, so a shift doesn't show that its peak could be seen. A small v is a vacancy.", "lab_check": "This method missed its lab check, whose mark was a mean miss of 25%. On 36 shifts of a host's atom with one or two known bonds changed, r²SCAN's mean miss was 0.63 eV, or 56% of the measured shifts' mean size (59% in HSE06 and 52% in PBEsol). Of the 34 that were measured at 0.3 eV or more, it gave 33 the right sign and 1 almost no shift, but it gave the smaller shift of Si–H in silicon the wrong sign. All are lines of O, C, Si, Ge or As, so no metal's line was checked, and none was measured at a lone defect in a bulk crystal. They are of the same bond at a surface, at an interface or in a film, where its strain, screening and charge differ. Our shift was too large in 13 of the 14 where our defect was charged (mostly O–H), and too small in 15 of the 22 where it was neutral. On 6 shifts between two forms of a guest, mostly in heavily doped or implanted samples, r²SCAN's mean miss was 2.55 eV (89%), with every sign right. Most of that miss is from two shifts in SiO₂ between forms of opposite charge, which it made about 2.5 times too large.", "known_error": "In our tests in r²SCAN, a cell about twice as large moved 35 shifts at 16 charged defects by a mean 0.02 eV (1.5% of their mean size) and at most 0.08, and 12 shifts at 6 neutral ones by a mean 0.04 eV (6%) and at most 0.15, at a deep defect in silicon. A cutoff of 600 eV with harder PAW files for the light elements moved 20 shifts by a mean 0.01 eV (0.7%). Like atoms' core levels in the perfect cells differ by up to 0.04 eV, and mostly by under 0.01, so a shift of under 0.1 eV means little. Searching 61 defects again, with three times the random moves, found a lower state at 7 of their 183 stable charges (4%).", "lines": [{"line": "O 1s", "atom": "O1", "which": "the defect's own O", "neighbours_in_r²SCAN": "3 Al at 1.92 to 1.94 Å and 1 Ga at 2.09 Å", "Bader_charge_in_r²SCAN_e": -1.65, "against": "the line of O_N(+1) in the same crystal", "shift_eV": {"r²SCAN": -0.28, "HSE06": -0.25, "PBEsol": -0.25}, "agreement_between_methods": "The three methods agree on the sign. They span 0.03 eV, or 12% of their mean size.", "parts_in_r²SCAN_eV": {"initial_state": -0.13, "screening": -0.15}, "alignment_and_images_included_in_r²SCAN_eV": 0.0, "reference_sites_in_r²SCAN": [{"neighbours": "4 Al at 1.95 to 1.98 Å", "Bader_charge_e": -1.74}]}, {"line": "Ga 2p", "atom": "Ga2", "which": "the defect's own Ga", "neighbours_in_r²SCAN": "3 N at 1.90 to 1.91 Å and 1 O at 2.09 Å", "Bader_charge_in_r²SCAN_e": 1.62, "against": "the line of Ga_Al(0) in the same crystal", "shift_eV": {"r²SCAN": 1.18, "HSE06": 1.19, "PBEsol": 1.11}, "agreement_between_methods": "The three methods agree on the sign. They span 0.08 eV, or 7% of their mean size.", "parts_in_r²SCAN_eV": {"initial_state": 1.11, "screening": 0.07}, "alignment_and_images_included_in_r²SCAN_eV": 0.41, "reference_sites_in_r²SCAN": [{"neighbours": "4 N at 1.94 to 1.95 Å", "Bader_charge_e": 1.6}]}, {"line": "N 1s", "atom": "N4", "which": "the N whose bonds the defect changes most, or one of several such, which is on or near a site of its own, 1.9 Å from the nearest part of the defect", "neighbours_in_r²SCAN": "3 Al at 1.89 to 1.90 Å and 1 Ga at 1.90 Å", "Bader_charge_in_r²SCAN_e": -2.18, "against": "the line of N in the perfect crystal", "shift_eV": {"r²SCAN": 0.73, "HSE06": 0.74, "PBEsol": 0.72}, "agreement_between_methods": "The three methods agree on the sign. They span 0.02 eV, or 3% of their mean size.", "parts_in_r²SCAN_eV": {"initial_state": 0.88, "screening": -0.15}, "alignment_and_images_included_in_r²SCAN_eV": 0.41, "reference_sites_in_r²SCAN": [{"neighbours": "4 Al at 1.89 to 1.90 Å", "Bader_charge_e": -2.41}]}], "structure_in_r²SCAN": {"shape": "One O lies on a 4-fold site of N, with 3 Al at 1.92 to 1.94 Å and 1 Ga at 2.09 Å. One Ga lies on a 4-fold site of Al, with 3 N at 1.90 to 1.91 Å and 1 O at 2.09 Å. Those two atoms are 2.09 Å apart.", "largest_force_eV_per_Å": 0.02, "triplet_above_the_closed_shell_at_this_structure_and_k_point_eV": 5.3, "nearest_and_most_shifted_atoms": {"columns": "atom, x, y and z (Å from the defect's middle), Bader charge (e), and initial-state shift (eV; Al 2p, Ga 2p, N 1s and O 1s) from its own site in the perfect crystal, or for one of the defect's own atoms from its reference", "rows": ["O1 0.859 -0.496 -0.335 -1.65 -0.13", "Ga2 -0.859 0.497 0.335 +1.62 +1.11", "N3 -2.349 -0.487 -0.318 -2.18 +0.88", "N4 -0.754 2.279 -0.318 -2.18 +0.88", "N5 -0.754 0.434 2.245 -2.18 +0.91", "Al6 2.396 0.461 0.304 +2.42 +1.04", "Al7 0.800 -2.307 0.304 +2.42 +1.04", "Al8 0.798 -0.462 -2.274 +2.42 +1.01", "N9 2.345 0.439 -2.771 -2.41 +0.55", "N10 0.792 -2.251 -2.771 -2.41 +0.55", "N11 3.892 -0.463 -0.298 -2.41 +0.52", "N12 2.348 -3.139 -0.298 -2.41 +0.52", "Al13 -3.892 0.441 0.298 +2.41 +0.42", "Al14 -0.760 2.251 2.809 +2.41 +0.41", "Al15 -2.330 -0.467 2.809 +2.41 +0.41", "Al16 -2.329 3.152 0.299 +2.41 +0.41", "N17 0.792 -2.234 2.176 -2.41 +0.60", "N18 -0.757 0.437 -2.764 -2.41 +0.61"]}, "references": {"Ga_Al(0)": "One Ga lies on a 4-fold site of Al, with 4 N at 1.94 to 1.95 Å.", "O_N(+1)": "One O lies on a 4-fold site of N, with 4 Al at 1.95 to 1.98 Å."}, "primitive_cell_Å": ["3.1071 0.0000 0.0000", "-1.5536 2.6908 0.0000", "0.0000 0.0000 4.9789"], "supercell_matrix": [[-4, 0, 0], [1, -2, 2], [2, 5, 0]], "nearest_image_Å": 12.4}, "run_times": ["r²SCAN relaxation in VASP, with core levels and a triplet's single point, 3 runs (160 atoms): 287 to 936 s each on 16 vCPUs (AMD EPYC).", "r²SCAN relaxation of the perfect cell in VASP, with core levels (160 atoms): 212 s on 16 vCPUs (AMD EPYC).", "r²SCAN single point in VASP, and its Bader charges in critic2, 4 runs (160 atoms): 374 to 614 s each on 16 vCPUs (AMD EPYC, Intel Xeon).", "r²SCAN single points without a core hole and with each, in VASP, from a semilocal warm-up, 4 runs (160 atoms): 282 to 612 s each on 16 vCPUs (AMD EPYC, Intel Xeon).", "HSE06 single point without a core hole, in VASP, from a semilocal warm-up, 4 runs (160 atoms): 598 to 705 s each on 16 vCPUs (AMD EPYC, Intel Xeon).", "HSE06 single point with a core hole, in VASP, from a semilocal warm-up, 6 runs (160 atoms): 332 to 649 s each on 16 vCPUs (AMD EPYC, Intel Xeon).", "PBEsol single points without a core hole and with each, in VASP, from a semilocal warm-up, 4 runs (160 atoms): 110 to 399 s each on 16 vCPUs (AMD EPYC, Intel Xeon).", "PBEsol single point without a core hole, in VASP, from a semilocal warm-up (160 atoms): 184 s on 16 vCPUs (AMD EPYC)."]}